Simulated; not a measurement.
{"formula": "ScNbO4", "space_group": "Pnc2", "property": "thermal expansion", "method": {"name": "the quasi-harmonic approximation to first order (Grüneisen's relation), by finite displacements in r²SCAN", "program": "The DFT code for the forces and stresses, with our own scripts for the phonons and their sums", "known_error": "In our test of r²SCAN on 31 insulators without moments, mostly simple and all bonded in three dimensions, which left out unsettled results, the mean coefficient near 300 K was typically 9% from the measured one, and nine in ten were within 20%."}, "notes": ["Wavevectors q are in the reciprocal axes of the conventional cell.", "The remaining notes are on the crystal's structure and ground state.", "In a wide-gap oxide of Ti, V, Nb, Ta, Mo or W, the gap in r²SCAN is typically 0 to 15% below the measured edge of absorption, by our tests."], "caution": "Some of these results are doubtful; see the notes after them.", "structure": {"cell": {"a": 5.104, "b": 4.813, "c": 5.705}, "sites": [["Sc", "2a", 0, 0, 0], ["Nb", "2b", 0.5, 0, 0.3667], ["O", "4c", 0.189, 0.2115, 0.2853], ["O", "4c", 0.337, 0.7397, 0.5658]], "relaxed_in": "r²SCAN", "starting_structure": "a calculated one from the Alexandria database"}, "values": {"mean_linear_expansion_at_300_K_1e-6_per_K": null}, "ground_state": {"method": "r²SCAN", "program": "dft", "energy_above_hull_meV_per_atom": 14, "magnetic_order": "none"}, "notes_on_the_results": {"notes": ["The expansion isn't settled, since its modes vary too much over the zone: a set of wavevectors and a finer one give mean linear coefficients of 4.3 and 4.2 × 10⁻⁶/K, and differ by up to 1.1 along an axis. The numbers that follow may be far off, and aren't counted as results. The phonons are frozen waves at one special wavevector, in a supercell of 48 atoms, with the crystal pulled and pushed by up to 0.8%. As a check, a set that samples the zone more coarsely (4 special wavevectors, in supercells of up to 24 atoms) gives a mean coefficient of 4.3 × 10⁻⁶/K and a mean Grüneisen parameter of 0.79, both at 300 K. Along an axis the two sets' coefficients differ by up to 1.1 × 10⁻⁶/K. Both sets were chosen from the lattice alone, since none of the learned potentials could guide the choice.", "At 300 K the mean linear coefficient is 4.2 × 10⁻⁶/K: 3.5 along a, 6.8 along b and 2.3 along c. The mean coefficient is 0.7 at 100 K, 2.8 at 200 K, 4.9 at 400 K, 5.3 at 500 K, 5.7 at 700 K, 5.9 at 1000 K and 6.0 at 1300 K, and averages 5.4 from 300 to 1000 K. The modes and the stiffness are kept as at 0 K, so above 300 K a real crystal's coefficient usually rises further than these do.", "At 300 K the coefficient is the mean Grüneisen parameter, 0.76, times the heat capacity, 2.65 J/(K cm³), over three times the bulk modulus, 162.5 GPa by Reuss's bound, all at the volume that zero-point motion gives at 0 K. The first two multiply to the thermal pressure coefficient, by which the pressure rises at fixed volume: 2.03 MPa/K. The full quasi-harmonic approximation, which lets the crystal soften as it swells and here, as a simplification, takes each frequency as a straight line in the strain, gives 4.2 × 10⁻⁶/K, and in insulators tends to overshoot.", "The lowest third of the modes, at 183 cm⁻¹ on average and with 40% of their kinetic energy on O, have a Grüneisen parameter of 0.10, and add 0.2 × 10⁻⁶/K to the mean coefficient. For the middle third (347 cm⁻¹, 70% on O) those are 1.21 and 2.3, and for the highest (603 cm⁻¹, 90% on O) 1.28 and 1.6. In the coarser set of wavevectors the parameters differ from these by up to 0.06, and the frequencies by up to 2%. Modes with a negative Grüneisen parameter cancel 7% of what the rest adds. In the coarser set that share is 13%.", "If the cell were held, the thermal pressure would grow by 2.19 along a, 2.63 along b and 1.71 along c, in MPa/K. The compliances that turn that into strain, at the volume of 0 K, are S₁₁ = 4.78, S₂₂ = 6.73, S₃₃ = 6.52, S₁₂ = −2.50, S₁₃ = −0.27 and S₂₃ = −3.17 per TPa.", "Zero-point motion changes the static crystal's volume by +0.60%, and warming to 300 K by a further +0.16%, which makes 11.77 Å³ per atom. That takes the bulk modulus from the static crystal's 165.2 GPa to 161.4. The heat capacity at 300 K is 18.8 J/(K·mol of atoms) at constant volume, and 18.8 at constant pressure.", "The calculated modes' frequencies follow, in cm⁻¹ at the volume of 0 K, with each one's Grüneisen parameter under an even pressure in brackets. At q = (1/4, 1/4, 1/4): 88 (−0.80), 105 (0.53), 143 (0.08), 159 (0.44), 164 (0.35), 176 (0.18), 193 (−0.32), 210 (−0.06), 222 (−0.50), 234 (−0.07), 245 (1.17), 261 (0.24), 271 (0.79), 278 (0.84), 292 (0.66), 305 (1.06), 321 (0.76), 337 (1.27), 352 (1.23), 369 (0.92), 396 (2.00), 405 (1.79), 418 (1.79), 423 (1.70), 448 (1.60), 459 (1.52), 480 (1.66), 496 (1.67), 525 (1.25), 574 (1.20), 584 (1.14), 617 (1.06), 679 (1.04), 734 (0.81), 808 (0.77), 827 (0.71).", "In DFT the crystal has no imaginary mode at the wavevectors that were calculated for these numbers, at the volume that it has at rest. But in the learned potentials PET-OMAD, PET-MAD and PET-OMat, which relax the structure in place of DFT, the crystal has imaginary modes of 55i, 56i and 49i cm⁻¹ at rest or under a slight strain. None of the distortions that DFT tried, which a separate search in learned potentials chose and which were frozen in with nothing relaxed, lowers its energy by as much as 0.3 meV per atom. If it has a very soft mode after all, so few wavevectors miss what that adds. Left out are defects, melting and other changes of phase, and any anharmonicity beyond the modes' shift with strain.", "A separate calculation of its harmonic spectrum, by frozen waves, found no imaginary mode at its own wavevectors.", "The remaining notes are on the crystal's structure and ground state.", "The crystal lies 14 meV per atom above another structure of this formula, one from the Materials Project in space group P2/c."]}, "run_times": {"this_property": ["The learned potential PET-OMAD, relaxation, and quasi-harmonic phonons in supercells (12-atom unit cell): 1.9 min on 4 vCPUs (AMD EPYC).", "The learned potential PET-MAD, relaxation, and quasi-harmonic phonons in supercells (12-atom unit cell): 2.6 min on 4 vCPUs (AMD EPYC).", "The learned potential PET-OMat, relaxation, and quasi-harmonic phonons in supercells (12-atom unit cell): 2.0 min on 4 vCPUs (AMD EPYC).", "The learned potential PET-MAD, search for soft phonons and shears in small supercells, with nothing relaxed (12-atom unit cell, 8 irreducible q-points): 39 s on 4 vCPUs (AMD EPYC).", "The learned potential PET-OMat, search for soft phonons and shears in small supercells, with nothing relaxed (12-atom unit cell, 8 irreducible q-points): 30 s on 4 vCPUs (AMD EPYC).", "r²SCAN single point, 221 runs: from 7 s (24 atoms, 144 k-points) to 48 s (48 atoms, 24 k-points) on 16 vCPUs, summing to 62 min.", "r²SCAN single point, 261 runs: from 13 s (12 atoms, 160 k-points) to 68 s (24 atoms, 36 k-points) on 4 vCPUs (Intel Xeon), summing to 2.3 h.", "Together these used 26 vCPU-hours."]}}